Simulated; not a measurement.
{"material": "amorphous Ge₃₉P₁₂Se₂₇S₂₂", "nominal_atomic_percent": {"Ge": 39.0, "P": 12.0, "S": 22.0, "Se": 27.0}, "how_its_cells_were_made": "A learned potential (a NEP) cooled 6 melts of about 100 atoms (starting temperature 1200 K) at 0.7 K/ps, under 0.3 GPa, and another, PET-MAD, annealed them. VASP, in r²SCAN+rVV10 without spin, then relaxed each glass's atoms and volume at 0 K. The melts were cooled under a load, which was chosen to bring six trial glasses near their measured densities. So fast a quench leaves more disorder than a real glass has, and the composition may really crystallise or unmix.", "cell": "Number 3 of 6. One cell's values scatter about the glass's.", "atoms_in_the_cell": {"Ge": 39, "P": 12, "S": 22, "Se": 27}, "structure": {"method": "A learned potential's quench, last relaxed in r²SCAN+rVV10 by our DFT code.", "cubic_cell_side_angstrom": 13.641, "positions_angstrom": {"Ge": [[10.36, 2.7, 12.98], [4.15, 12.3, 0.59], [7.9, 11.19, 8.97], [5.48, 12.78, 12.1], [10.59, 13.61, 13.22], [5.75, 4.84, 8.37], [9.4, 2.66, 1.69], [3.17, 9.31, 8.13], [11.32, 9.36, 4.66], [10.33, 9.67, 11.43], [4.5, 8.76, 12.2], [0.2, 5.46, 6.41], [7.8, 12.39, 11.19], [2.27, 11.58, 11.13], [10.17, 2.74, 8.44], [9.65, 8.43, 7.52], [5.36, 9.58, 3.94], [3.03, 2.99, 5.74], [13.38, 2.94, 6.63], [5.0, 4.61, 12.52], [11.72, 7.29, 13.4], [11.44, 10.94, 9.49], [7.14, 5.71, 11.83], [13.58, 10.62, 3.44], [5.37, 12.78, 2.96], [0.03, 4.07, 10.69], [8.2, 7.62, 4.58], [4.98, 2.28, 0.0], [0.01, 12.03, 8.59], [2.92, 6.27, 10.6], [12.6, 13.62, 2.2], [5.91, 2.7, 3.72], [6.84, 8.34, 1.38], [8.18, 2.93, 6.67], [4.72, 1.4, 6.65], [8.96, 5.92, 1.19], [4.46, 11.35, 7.16], [13.6, 7.1, 2.99], [2.13, 1.56, 10.29]], "P": [[6.87, 2.2, 1.56], [10.55, 1.81, 3.61], [10.58, 6.22, 11.58], [11.35, 4.34, 10.66], [2.71, 7.26, 4.9], [8.88, 0.73, 10.38], [1.84, 7.74, 6.92], [2.32, 4.58, 7.26], [6.14, 0.67, 4.89], [9.2, 4.99, 12.74], [1.32, 5.67, 4.22], [3.54, 6.31, 6.72]], "S": [[9.31, 9.71, 5.58], [8.37, 2.05, 11.97], [0.73, 13.16, 10.68], [4.26, 7.91, 9.76], [12.61, 12.74, 0.18], [6.61, 11.92, 7.23], [1.11, 8.99, 2.49], [7.59, 5.36, 9.69], [0.22, 2.51, 9.05], [9.94, 7.92, 1.04], [11.64, 8.78, 8.36], [11.47, 10.39, 2.68], [4.34, 11.79, 10.36], [4.6, 8.58, 2.07], [9.83, 4.64, 2.73], [1.24, 1.65, 5.57], [5.29, 1.37, 11.63], [13.12, 10.25, 5.62], [11.27, 4.84, 8.61], [7.1, 0.14, 1.52], [6.77, 5.97, 1.57], [10.7, 13.33, 3.37]], "Se": [[11.6, 7.05, 4.32], [2.18, 11.07, 13.38], [12.51, 9.32, 12.55], [3.72, 3.61, 3.53], [9.88, 12.04, 7.98], [13.29, 5.94, 0.91], [8.28, 0.79, 5.54], [4.03, 4.18, 10.24], [7.0, 4.33, 5.07], [6.87, 8.12, 12.28], [7.09, 11.06, 3.27], [12.49, 2.33, 2.4], [3.42, 6.45, 12.98], [1.22, 2.89, 12.3], [9.2, 6.35, 6.51], [6.08, 8.21, 5.69], [1.29, 9.95, 9.61], [9.18, 11.44, 12.95], [11.04, 0.17, 10.82], [11.53, 1.48, 6.77], [3.17, 13.37, 7.37], [7.84, 8.83, 8.98], [0.94, 12.72, 3.18], [3.24, 0.98, 0.93], [3.65, 10.95, 4.89], [6.3, 2.24, 8.28], [0.67, 6.33, 10.05]]}}, "density": {"method": "The volume that VASP's r²SCAN+rVV10 gave after the learned potential's quench.", "known_error": "It was about 4% under the measured density in 32 chalcogenide glasses and films.", "g_per_cm3": 3.95}, "thermal_conductivity": {"method": "Calculated by the harmonic theory of Allen and Feldman, in r²SCAN+rVV10 without spin, by our plane-wave PAW DFT code. That relaxed the cell's atoms again at its volume, to 0.003 eV/Å, and found its force constants by perturbation theory, at 300 eV and Γ. They were interpolated to 4×4×4 wavevectors. The long-ranged forces of the Born charges are left out in this cell, and the levels there are smeared by 0.05 eV. A mode's diffusivity sums its couplings to the others by the heat flux, and we gave that sum's delta function a Gaussian's standard deviation of 0.52 meV, which is four spacings of the lower half of the modes. The modes have Bose–Einstein statistics, and the structure is frozen at every temperature. Anharmonicity, the long free paths of sound waves, any electrons' heat and a film's interfaces are left out.", "known_error": "It usually reads low, and it failed its check on changes. For about 35 chalcogenide glasses and films at room temperature, it gave a median of about 0.75 of the measured value, and 0.6 to 1.15 for eight in ten. Most bulk selenides read about 0.7, as did Ge₂Sb₂Te₅, the best-measured film, while one laboratory's films and two Te-rich glasses mostly read high. It followed the changes among bulk Ge–Ga–Se glasses, but among like tellurides it did worse than assuming none. Other temperatures are unchecked, and many such glasses soften or crystallise below 600 K.", "at_300_k_w_per_m_k": 0.187, "along_x_y_and_z_at_300_k_w_per_m_k": [0.175, 0.203, 0.183], "by_temperature_w_per_m_k": {"100 K": 0.163, "150 K": 0.176, "200 K": 0.182, "250 K": 0.185, "300 K": 0.187, "400 K": 0.189, "500 K": 0.19, "600 K": 0.19}, "notes_on_the_results": {"cautions": ["Its response to a field was very uneven, or off by over 10% by the program's estimate, so it was run again without the field."]}}, "run_times": ["r²SCAN+rVV10 relaxation, perturbation theory with a field and Allen–Feldman sums in our DFT code (100 atoms): 746 s on 16 vCPUs (AMD EPYC).", "r²SCAN+rVV10 relaxation, perturbation theory and Allen–Feldman sums in our DFT code (100 atoms): 545 s on 16 vCPUs (AMD EPYC)."]}